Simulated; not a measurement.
{"formula": "YScAg6", "space_group": "C2/m", "property": "orbital make-up of the electronic states", "method": {"name": "r²SCAN, with Löwdin's projections of the states", "program": "our DFT code", "known_error": "In our tests on 61 crystals, our DFT code and VASP agreed within 0.05 eV on a centre and 1 point on a share nine times in ten, but another choice of orbitals often changes a share by 10 to 60% of itself, and typically moves a centre by 0.1 eV, or by 0.3 for an early metal's d and 0.7 for a metal's p."}, "notes": ["Our DFT code projects the states on free atoms' orbitals, made orthogonal by Löwdin's method, and our own script averages over energy, so counts and shares are approximate.", "A shell's centre is the mean energy of the middle 80% of its filled states, over all its element's atoms, and its marks are the means around their 10% and 90% points. Its count includes its share of the bonds, so a formally empty shell has one too.", "Energies are from the Fermi level, and states are counted down to −12 eV, or −17 for Y 4d and Sc 3d. A shell may have gaps between its marks, so its centre is a mean and needn't be a level. Weight in a distant band can pull a mark far out, and the centre too.", "Densities of states are of both spins, and are converged to about 5%, except beside narrow peaks and in dips. Those at the Fermi level are averaged over about 0.1 eV, so beside a steep edge they take in its tail.", "The d shells of Y and Sc are wide enough to take in part of the neighbours' states, so their weight in the filled states and at the Fermi level can be too high."], "caution": "Some of these results are doubtful; see the notes after them.", "values": {"filled_shells": {"Y 4d": {"electrons_per_atom": 2.3, "centre_eV": -2.42, "lower_mark_eV": -5.9, "upper_mark_eV": -0.2}, "Sc 3d": {"electrons_per_atom": 1.8, "centre_eV": -2.06, "lower_mark_eV": -5.8, "upper_mark_eV": -0.2}, "Ag 4d": {"electrons_per_atom": 9.8, "centre_eV": -5.11, "lower_mark_eV": -6.1, "upper_mark_eV": -4.1}}, "states_at_the_fermi_level_per_eV_per_atom": 0.47, "mean_states_per_eV_per_atom_in_ranges_from_the_fermi_level": {"−1.5 to 0 eV": 0.41, "−0.3 to 0 eV": 0.5, "0 to 0.3 eV": 0.43, "0 to 1.5 eV": 0.55}, "shares_at_the_fermi_level_percent": {"Sc 3d": 27, "Y 4d": 25, "Ag 4d": 7, "the rest": 40}, "states_at_the_fermi_level_per_eV_per_atom_of_its_element": {"Y 4d": 0.94, "Sc 3d": 1.0, "Ag 4d": 0.045}}, "structure": {"cell": {"a": 9.284, "b": 4.318, "c": 8.595, "beta": 117.45}, "sites": [["Y", "2a", 0, 0, 0], ["Sc", "2c", 0, 0, 0.5], ["Ag", "4i", 0.2467, 0, 0.8637], ["Ag", "4i", 0.2523, 0, 0.3834], ["Ag", "4i", 0.4956, 0, 0.2557]], "relaxed_in": "r²SCAN", "starting_structure": "a calculated one from the Alexandria database"}, "ground_state": {"method": "r²SCAN", "program": "our DFT code", "energy_above_hull_meV_per_atom": 57, "magnetic_order": "none"}, "notes_on_the_results": {"notes": ["Within 1.5 eV of the Fermi level the density of states, per eV and atom and averaged over about 0.1 eV, is highest (0.77) at the upper end of that range. Within 1.5 eV of the Fermi level it is lowest (0.25) at the lower end of that range.", "The rest of the states lies in shells that aren't named, such as most elements' outer s, or in no orbital, as between the atoms. At the Fermi level it is so large that the named shells are a poor description. Most metals' empty p shells aren't projected on, so their neighbours' counts and shares take in part of that weight."]}, "run_times": {"this_property": ["Our DFT code, r²SCAN single point with density of states (8 atoms, 10×10×10 k-mesh, 18×18×18 k-mesh for the density of states): 1.7 min on 16 vCPUs (AMD EPYC)."]}}